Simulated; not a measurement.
{"formula": "As2Te3", "space_group": "C2/m", "property": "a dopant's or impurity's charge states, levels and formation energy", "of": {"defect": "Cu on As's site", "site": ["As", "4i", 0.2951, 0, 0.8586]}, "series": ["Guests on As's site in As2Te3 (C2/m)", "Cu on As's site in different crystals"], "results": {"r²SCAN+rVV10": {"method": {"name": "r²SCAN+rVV10 supercell at one k-point, searched from several starting structures in PBEsol, corrected for its size, and set against HSE06's band edges", "program": "VASP 6.6.1 for the supercells and the alignment of the band edges, and our DFT code for the host's permittivities, gap in HSE06 and competing phases, with our own scripts for the search, the relaxations and the size correction", "known_error": "As it's run here, against 45 measured levels of 3d metals on a site (19 in Si or Ge), this method was 0.21 eV off on average, or 17% of the gap (101% at worst), and mostly too high, where guessing mid-gap is 24% off. Any that it didn't find in the gap (8) count as at its edge. That missed our pass mark, since it often mistook the change from one guest to another. As it's run here, 30 levels of 3d metals were 0.19 eV from measured ones on average, or 22% of their mean depth, and mostly too high. Any that it didn't find in the gap (1) count as at its edge. For impurities of all sorts it missed our pass mark in Ge, since it lacked over a fifth of the levels and it often mistook the change from one guest to another: 29 levels were 24% of the gap off on average, and mostly too high. The tests of the method as it's run here weren't blind: the calculation, and our rules for which values count, were refined after results on those cases had been seen, though nothing was fitted to them. With earlier builds and no larger supercell, a blind test passed our mark on 28 levels of Ti to Cu, nearly all in tetrahedral semiconductors, whose depths were 0.18 eV from measured ones on average (21% of the mean depth), though both in gaps of over 3.5 eV were 0.8 eV too high. Formation energies were checked only for 8 interstitial 3d metals in Si, and were 0.43 eV (16%) from measured ones on average, and mostly too low.", "formation_energies": "They are VASP's, and aren't shifted to our DFT code's, since no repeat in that code gave one. Only one of the host's elements is set by our DFT code's formation energy of the host. VASP's PAW files here are lighter, and on 247 binary compounds such files' formation energies differed from our DFT code's by 2% on average, but by up to 0.6 eV an ion in oxides."}, "values": {"stable_charges": null, "transition_levels": null, "formation_energy_with_fermi_level_at_valence_band_top_eV": null, "formation_energy_with_fermi_level_in_mid_gap_eV": null}}, "HSE06": {"method": {"name": "HSE06 supercell at one k-point, with the atoms relaxed from where r²SCAN+rVV10 left them after a search in PBEsol, and corrected for its size", "program": "Our DFT code, after the semilocal runs in VASP 6.6.1, with our own scripts for the search, the relaxations and the size correction", "known_error": "As it's run here, against 45 measured levels of 3d metals on a site (19 in Si or Ge), this method was 0.18 eV off on average, or 16% of the gap (101% at worst), where guessing mid-gap is 24% off. Any that it didn't find in the gap (7) count as at its edge. That missed our pass mark, since it often mistook the change from one guest to another. As it's run here, 30 levels of 3d metals were 0.18 eV from measured ones on average, or 21% of their mean depth. Any that it didn't find in the gap (5) count as at its edge. For impurities of all sorts it missed our pass mark in Ge, since it lacked over a fifth of the levels and it often mistook the change from one guest to another: 30 levels were 24% of the gap off on average, and mostly too high. The tests of the method as it's run here weren't blind: the calculation, and our rules for which values count, were refined after results on those cases had been seen, though nothing was fitted to them."}, "values": {"stable_charges": null, "transition_levels": null}}, "DD-RSH-CAM": {"method": {"name": "DD-RSH-CAM supercell at one k-point, with the atoms relaxed from where r²SCAN+rVV10 left them after a search in PBEsol, and corrected for its size", "program": "Our DFT code, after the semilocal runs in VASP 6.6.1, with our own scripts for the search, the relaxations and the size correction", "known_error": "As it's run here, against 42 measured levels of 3d metals on a site (19 in Si or Ge), this method was 0.23 eV off on average, or 19% of the gap (89% at worst), where guessing mid-gap is 24% off. Any that it didn't find in the gap (7) count as at its edge. That missed our pass mark, since it often mistook the change from one guest to another. It gave no value for 3 more. As it's run here, 27 levels of 3d metals were 0.44 eV from measured ones on average, or 51% of their mean depth. We count that as a miss. Any that it didn't find in the gap (7) count as at its edge. It gave no value for 3 more, which may be the harder ones. For impurities of all sorts it missed our pass mark in Ge, since it lacked over a fifth of the levels and it often mistook the change from one guest to another: 30 levels were 23% of the gap off on average, and mostly too high. The tests of the method as it's run here weren't blind: the calculation, and our rules for which values count, were refined after results on those cases had been seen, though nothing was fitted to them."}, "values": {"stable_charges": null, "transition_levels": null}}}, "explaining_quantities": {"about": "These are for the first supercell, and the charges that came out stable, except those whose energy is only an estimate. Each functional relaxes from the last one's structure, and stops once it's predicted to gain under 8 meV more (16 in r²SCAN, after its first step), so distances may be a few hundredths of an Å off its own minimum, or still the last one's. One k-point can split bonds that should be equal, by as much as 6% for a soft centre in a narrow gap, and so a splitting of that size doesn't show a real distortion. A guest's move off its site may be false too. Orbitals are Kohn–Sham ones at the supercell's one k-point, which misses the band edges, and count from that functional's own valence-band top with no correction for the cell's charge, so they aren't transition levels. The nearest atoms needn't all be bonded.", "host_band_edges_on_r²SCAN+rVV10's_structure_with_the_mean_potentials_aligned": {"r²SCAN+rVV10": {"valence_band_top_eV": 0.0, "conduction_band_bottom_eV": 0.52}, "HSE06": {"valence_band_top_eV": -0.15, "conduction_band_bottom_eV": 0.61}}, "r²SCAN+rVV10": {"moments_and_shares": "within VASP's atomic spheres", "nearest_atoms_of_the_replaced_atom_Å": {"Te": [2.73, 2.83, 2.83, 2.92, 2.92, 3.0]}, "by_charge": {"+2": {"is_settled": false, "nearest_atoms_Å": {"Te": [2.54, 2.61, 2.62, 3.1, 3.36]}, "largest_move_of_a_host_atom_Å": 0.62, "the_cell's_moment_μB": 0, "highest_filled_orbital": {"eV": -0.16, "percent_on_the_guest": 1}, "lowest_empty_orbital": {"eV": 0.33, "percent_on_the_guest": 22}}}}, "HSE06": {"moments_and_shares": "Hirshfeld's and Voronoi's, in our DFT code", "nearest_atoms_of_the_replaced_atom_Å": {"Te": [2.7, 2.82, 2.82, 2.91, 2.92, 2.99]}, "by_charge": {"+2": {"is_settled": false, "nearest_atoms_Å": {"Te": [2.59, 2.6, 3.17, 3.37]}, "guest_off_its_site_Å": 0.2, "largest_move_of_a_host_atom_Å": 0.7, "the_cell's_moment_μB": 0, "highest_filled_orbital": {"eV": -0.17, "percent_on_the_guest": 1}, "lowest_empty_orbital": {"eV": 0.7, "percent_on_the_guest": 14}}, "-2": {"is_settled": false, "nearest_atoms_Å": {"Te": [2.58, 2.58, 2.67], "As": [3.57, 3.58]}, "guest_off_its_site_Å": 0.69, "largest_move_of_a_host_atom_Å": 0.57, "the_cell's_moment_μB": 0, "highest_filled_orbital": {"eV": -0.02}, "lowest_empty_orbital": {"eV": 1.04, "percent_on_the_guest": 1}}}}}, "structure": {"host": {"relaxed_in": "r²SCAN+rVV10", "relaxed_by": "our DFT code", "cell": {"a": 14.613, "b": 4.022, "c": 9.989, "beta": 94.73}, "sites": [["As", "4i", 0.1175, 0, 0.4386], ["As", "4i", 0.2951, 0, 0.8586], ["Te", "4i", 0.1283, 0, 0.9679], ["Te", "4i", 0.2785, 0, 0.3361], ["Te", "4i", 0.4653, 0, 0.7121]], "starting_structure": "a measured one from the Crystallography Open Database"}, "defect_in_r²SCAN+rVV10": {"supercell_vectors_Å": [[-0.856, 0.0, 9.952], [7.307, -10.054, 0.024], [7.307, 10.054, 0.024]], "the_16_nearest_atoms_from_the_guest_by_charge_Å": {"+2, not settled": [["Te", 2.24, 0.01, -1.17], ["Te", -2.24, 0.05, 1.19], ["Te", -0.69, 1.92, -1.62], ["Te", 0.9, -1.77, 1.7], ["Te", -1.0, -2.11, -2.04], ["Te", 1.31, 2.15, 2.22], ["As", -1.49, -1.86, 2.95], ["As", 1.73, 2.12, -2.69], ["As", -1.38, 2.19, 3.06], ["As", 1.47, -2.24, -3.1], ["As", -0.02, -4.16, 0.1], ["As", 0.24, 4.21, 0.26], ["As", -2.34, 0.15, -4.19], ["Te", -2.31, 4.12, 1.22], ["Te", -2.48, -4.04, 1.22], ["Te", -4.36, -2.01, -1.06]], "-2, not settled": [["Te", 1.63, 0.0, -1.88], ["Te", 0.51, -2.12, 1.31], ["Te", 0.51, 2.12, 1.31], ["Te", -2.64, 0.0, 0.46], ["Te", -1.59, -2.08, -2.54], ["Te", -1.59, 2.07, -2.54], ["As", -2.04, 1.99, 2.28], ["As", -2.04, -2.0, 2.28], ["As", 0.87, -2.08, -3.47], ["As", 0.87, 2.08, -3.48], ["As", -0.52, -4.16, -0.37], ["As", -0.52, 4.16, -0.36], ["Te", 2.33, 0.0, 3.54], ["Te", -1.15, 0.0, 4.28], ["Te", 4.17, 2.0, 0.58], ["Te", 4.17, -2.0, 0.58]]}}}, "notes": {"on all the methods": ["Charges from +2 to −4 were calculated, in a supercell of 50 atoms whose images lie 10.0 Å apart. There, at one mean-value k-point, away from Γ, VASP relaxed 77 defect structures with PBEsol, and then, with r²SCAN+rVV10, the best at each charge that the defect held. A relaxation stops, often at its first step in the second functional, once it is predicted to gain under 4 meV more in the first or 8 meV in the second (16 after its first step), and that gain is counted. One that runs out of steps may have up to 50 meV left. The size correction (after Kumagai and Oba) uses a static permittivity of 21 to 140 by axis. Each of two sites of As had its own search through the charges. The numbers here are for the site As2, on which the defect costs least in PBEsol at a charge of −2.", "An element's sites are numbered in the order in which the structure lists them.", "Every value leaves out spin–orbit coupling, which in r²SCAN+rVV10 narrows the host's gap by 0.14 eV (26%).", "The host was relaxed with its symmetry kept. On a coarser k-mesh that both codes took, VASP's gap with the supercell's PAW files differs from our DFT code's in HSE06 by −0.042 eV (−5.5%), and in DD-RSH-CAM by −0.019 eV (−3.1%). The conduction-band bottom is set by our DFT code's gap, so depths below it from VASP's cells would change by as much against VASP's own.", "DD-RSH-CAM's share of exact exchange comes from the electronic permittivity in r²SCAN, and wasn't made self-consistent. Fitted to the screening in the random-phase approximation on r²SCAN's bands, its inverse range is 1.20 Å⁻¹.", "The search can miss a lower structure. In the quickest 59 settled defects of a random sample, twelve further random starting structures at each charge that they held lowered the least energy at some Fermi level by over 0.1 eV in 8, in r²SCAN's first supercell, and by up to 1.3 eV (26% of that gap). This record's search had no such random structures.", "These energies are the first supercell's alone, at one k-point. ", "To scale any error here, 0.1 eV is 13% of this crystal's gap in HSE06. The tests and other runs of ours that the methods' notes cite mostly used earlier builds of the programs."], "on r²SCAN+rVV10": ["The band edges are HSE06's, by our DFT code, 0.8 eV apart, with the top placed by VASP. Aligned by the mean electrostatic potential, HSE06's valence-band top lies 0.15 eV below r²SCAN+rVV10's, and its conduction-band bottom 0.09 eV above r²SCAN+rVV10's, whose gap is 0.52 eV with the supercell's settings. Unless it is said below, a deep level stays put while those edges move, so its depth changes by that edge's shift.", "The defect's levels aren't settled, since at a charge of +1 and −4 a rearrangement reached the far half of the cell. Started from the same rearrangement, the perfect supercell gains nothing that matters in PBEsol, so the rearrangement is the defect's own, and reaches too far for this cell.", "The study goes on without counting those runs of the defect, so none of the numbers below is settled. That leaves no calculated state at a charge of −4, though one there may be stable. It may lie far lower, so any formation energy below may be far too high, and any charge beyond those that were calculated is a guess. As the Fermi level rises through the gap, the defect's charge goes from +2 to −2. (+2/−2) lies 0.25 eV above the valence-band top and 0.51 eV below the conduction-band bottom. It takes more than one electron at once (negative U), and there the charge +1 lies 0.29 eV higher, 0 lies 0.27 eV higher and −1 lies 0.10 eV higher.", "Formation energy, not settled: 0.21 eV with the Fermi level in mid-gap (−0.04 eV at the valence-band top and −0.55 eV at the conduction-band bottom), under the conditions of growth that favour the defect most, with chemical potentials, counted from the elements at 0 K, of −0.14 eV for Cu and −0.02 eV for As, in equilibrium with elemental Te and solid Cu₅Te₄ from our own calculations. Where the energy is below zero, the defect would form until it had moved the Fermi level.", "At a charge of +1 the defect can capture a hole from the valence-band top, which frees 0.54 eV. Its luminescence isn't settled, since its levels aren't, so these numbers are only for information. The atoms then move, by 8.6 amu^½ Å in mass-weighted distance, and give 0.35 eV to phonons, so the emission peaks at 0.19 eV. Of that relaxation, 0.03 eV is the correction for the cell's size, mostly for the ions' polarisation beyond it. The motion and its forces are only those within the cell. By the forces that set off that motion, the phonons' mean energy is 5 meV, and so the Huang–Rhys factor is 67. That makes the band 0.10 eV wide at half its height in the cold, and 0.32 eV at 300 K. The two states' parabolas cross 0.02 eV up, which is the classical barrier to capture without light. Any error in HSE06's gap passes into these energies. This capture is at the level (+2/+1), 0.54 eV above the valence-band top and 0.22 eV below the conduction-band bottom. That isn't among the levels above, since the state at a charge of +1 misses being stable by 0.29 eV where it comes nearest.", "At a charge of +2, +1, 0, −2, −3 and −4 at least one starting structure didn't settle, or moved atoms too far out for this cell, and is left out. Where Cu has a partly filled d or f shell, its levels are less sure, since r²SCAN misplaces such a shell. That near the valence-band top, and at so high a charge, (+2/−2) may not lie in the gap at all, given the error of the correction for the cell's size.", "The levels on the other site are only for information, and are from r²SCAN+rVV10's energies, counted from HSE06's valence-band top. On As1 it costs 0.33 eV more in mid-gap, and has (0/−2) at 0.00 eV.", "These further numbers aren't settled. Another state at a charge of +1 isn't counted, since a rearrangement reached the far half of the cell. If it is counted, then by r²SCAN+rVV10's own states, at +2, +1, 0, −1 and −2, the uncounted state at a charge of +1 misses being stable by 0.25 eV. A carrier in a wide orbital is counted from its band edge there, and moves with it from r²SCAN to HSE06. The energy of so spread a hole depends on the cell. At its one k-point, the perfect crystal's highest filled level lies 0.14 eV below the valence-band top.", "The chemical potentials rest on energies at 0 K in r²SCAN+rVV10, by our DFT code, of the elements, the host and any competing phases, each relaxed within its symmetry and searched for lower magnetic states in small cells. Those phases were picked from lists of known and predicted crystals by earlier calculations and learned potentials' estimates, so one may have been missed. Unmeasured cells that seem to be only the host with a little of the guest weren't counted.", "The potentials depend on a compound of which our lists have no measured structure. If it isn't really so stable, the defect would usually cost less.", "Only the nearest neighbours are listed, so longer bonds may be left out."], "on HSE06": ["The defect's levels aren't settled, since at a charge of +1 and −4 a rearrangement reached the far half of the cell. Started from the same rearrangement, the perfect supercell gains nothing that matters in PBEsol, so the rearrangement is the defect's own, and reaches too far for this cell. The study goes on without counting those runs of the defect, so none of the numbers below is settled. That leaves no calculated state at a charge of −4, though one there may be stable. It may lie far lower, so any formation energy below may be far too high, and any charge beyond those that were calculated is a guess.", "Our DFT code then relaxed the perfect cell and seven of the defect's structures in HSE06, on the same lattice but without dispersion forces. The perfect cell's atoms moved by up to 0.03 Å, which gained 0.08 eV, and the defect's structures were given the same moves beforehand. The valence-band top and the gap of 0.73 eV are HSE06's by our DFT code for the crystal's own cell, whose atoms were relaxed likewise, but on a k-mesh and with its symmetry kept. That narrowed the gap by 0.03 eV.", "At each structure's end our DFT code searched for a lower electronic state, with the net spin free. The atoms were held in that search, so it can miss a state that is lower only once they have moved. For the states that count it found none more than 0.03 eV lower.", "As the Fermi level rises through the gap, the defect's charge goes from +2 to −2. (+2/−2) lies 0.25 eV above the valence-band top and 0.48 eV below the conduction-band bottom. It takes more than one electron at once (negative U), and there the charge +1 lies 0.29 eV higher, 0 lies 0.18 eV higher and −1 lies 0.04 eV higher.", "Counting from the valence-band top, the study from r²SCAN+rVV10's energies, in HSE06's gap of 0.76 eV on r²SCAN's structure, has (+2/−2) at 0.25 eV.", "The defect's own relaxation in HSE06 gained 0.11 eV at +2, 0.15 eV at +1, 0.05 eV at 0, 0.06 eV at −1 and 0.06 eV at −2.", "At a charge of −1 the defect can capture an electron from the conduction-band bottom, which frees 0.52 eV. Its luminescence isn't settled, since its levels aren't, so these numbers are only for information. The atoms then move, by 3.0 amu^½ Å in mass-weighted distance, and give 0.14 eV to phonons, so the emission peaks at 0.39 eV. Of that relaxation, 0.05 eV is the correction for the cell's size, mostly for the ions' polarisation beyond it. The motion and its forces are only those within the cell. By the forces that set off that motion, the phonons' mean energy is 13 meV, and so the Huang–Rhys factor is 10. That makes the band 0.10 eV wide at half its height in the cold, and 0.20 eV at 300 K. The two states' parabolas cross 0.27 eV up, which is the classical barrier to capture without light. Any error in HSE06's gap passes into these energies. This capture is at the level (−1/−2), 0.21 eV above the valence-band top and 0.52 eV below the conduction-band bottom. That isn't among the levels above, since the state at a charge of −1 misses being stable by 0.04 eV where it comes nearest. In that state, with one unpaired electron and 53% of the atoms' spin on one Cu and three Te, it has 4 Te at 2.52 to 2.60 Å, where As had 6 Te at 2.72 to 2.98 Å (of which 2 Te are now 3.56 Å away), and lies 0.6 Å off the site.", "At a charge of +2, +1, 0, −2, −3 and −4 at least one starting structure didn't settle, or moved atoms too far out for this cell, and is left out. Where Cu has a partly filled d or f shell, its levels are less sure, since its starting structures and spins come from semilocal functionals, and a hybrid too can misplace such a shell. That near the valence-band top, and at so high a charge, (+2/−2) may not lie in the gap at all, given the error of the correction for the cell's size.", "The levels on the other site are only for information, and are from r²SCAN+rVV10's energies, counted from HSE06's valence-band top. On As1 it costs 0.33 eV more in mid-gap, and has (0/−2) at 0.00 eV.", "These further numbers aren't settled. Another state at a charge of +1 isn't counted, since a rearrangement reached the far half of the cell before the hybrid's own relaxation. If it is counted, then by HSE06's own states, at +2, +1, 0, −1 and −2, the uncounted state at a charge of +1 misses being stable by 0.14 eV.", "Only the nearest neighbours are listed, so longer bonds may be left out."], "on DD-RSH-CAM": ["The defect's levels aren't settled, since at a charge of +1 and −4 a rearrangement reached the far half of the cell. Started from the same rearrangement, the perfect supercell gains nothing that matters in PBEsol, so the rearrangement is the defect's own, and reaches too far for this cell. The study goes on without counting those runs of the defect, so none of the numbers below is settled. That leaves no calculated state at a charge of −4, though one there may be stable. It may lie far lower, so any formation energy below may be far too high, and any charge beyond those that were calculated is a guess.", "Our DFT code then relaxed the perfect cell and seven of the defect's structures in DD-RSH-CAM, on the same lattice but without dispersion forces. The perfect cell's atoms moved by up to 0.02 Å, which gained 0.01 eV, and the defect's structures were given the same moves beforehand. The valence-band top and the gap of 0.60 eV are DD-RSH-CAM's by our DFT code for the crystal's own cell, whose atoms were relaxed likewise, but on a k-mesh and with its symmetry kept. That hardly changed the gap. DD-RSH-CAM's share of exact exchange falls from 100% at short range to 3% at long range, which is the inverse of the crystal's electronic permittivity, and is half way between at 0.4 Å.", "At each structure's end our DFT code searched for a lower electronic state, with the net spin free. The atoms were held in that search, so it can miss a state that is lower only once they have moved. For the states that count it found none more than 0.03 eV lower.", "Its levels in DD-RSH-CAM aren't settled, since not every run finished soundly.", "Counting from the valence-band top, the study from r²SCAN+rVV10's energies, in HSE06's gap of 0.8 eV, has (+2/−2) at 0.25 eV. That puts (+2/−2) 0.51 eV below HSE06's conduction-band bottom.", "These further numbers aren't settled. A state at a charge of +1 isn't counted, since in the hybrid even the atoms far from the defect moved a long way. A state at a charge of +1 isn't counted, since a rearrangement reached the far half of the cell before the hybrid's own relaxation. If they are counted, then by DD-RSH-CAM's own states, at +2, +1, 0, −1 and −2, (+2/+1) lies 0.03 eV above the valence-band top, (+1/−1) lies 0.12 eV above the valence-band top, (−1/−2) lies 0.15 eV above the valence-band top and the uncounted state at a charge of +1 misses being stable by 0.04 eV. The energy of so spread a hole depends on the cell. At its one k-point, the perfect crystal's highest filled level lies 0.16 eV below the valence-band top, and the hole gains up to 0.06 eV by exchange with itself."]}, "run_times": ["HSE06 single point, with a search for lower states, in our DFT code, 2 runs (50 atoms): 163 to 330 s each on 8 vCPUs (AMD EPYC).", "HSE06 relaxation, with a search for lower states, in our DFT code, 9 runs (50 atoms): 278 to 3,042 s each on 8 vCPUs (AMD EPYC, Intel Xeon).", "HSE06 band edges of the host in our DFT code, 2 runs (10 atoms): 65 to 84 s each on 16 vCPUs (Intel Xeon).", "HSE06 relaxation of the host's own cell in our DFT code (10 atoms): 131 s on 8 vCPUs (Intel Xeon).", "DD-RSH-CAM single point, with a search for lower states, in our DFT code (50 atoms): 473 s on 8 vCPUs (Intel Xeon).", "DD-RSH-CAM relaxation, with a search for lower states, in our DFT code, 8 runs (50 atoms): 565 to 4,785 s each on 8 vCPUs (AMD EPYC, Intel Xeon).", "DD-RSH-CAM band edges of the host in our DFT code, 2 runs (10 atoms): 95 to 161 s each on 16 vCPUs (Intel Xeon).", "DD-RSH-CAM relaxation of the host's own cell in our DFT code (10 atoms): 118 s on 8 vCPUs (Intel Xeon)."]}